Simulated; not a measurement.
{"formula": "BaCaLa2Se4", "space_group": "P2/m", "property": "Bader charges", "method": {"name": "r²SCAN+rVV10, with Bader's analysis of the density", "program": "our DFT code", "known_error": "In our tests on over 100 crystals, our DFT code's and VASP's mean charges of an element differed by 0.01 e in the median, and by about 0.3 e at most, in perchlorates, where our DFT code's match a calculation with all the electrons."}, "notes": ["Sites are numbered by element in the order of the structure's list, and are given only where an element's atoms differ by 0.05 e or more.", "A Bader charge is not an oxidation state: in a salt it's usually smaller, and in an alloy it also counts how the atoms share the space.", "Our own script averages the atoms' charges, and gives any maximum of the density on a bond between two like atoms of a non-metal or metalloid to those atoms.", "Electrons between the atoms, as in an electride, count as an atom's unless the density has a maximum there."], "values": {"mean_charges_e": {"Ba": 1.28, "Ca": 1.47, "La": 1.62, "Se": -1.5}, "charges_of_unlike_sites_e": {"La1": 1.59, "La2": 1.66}, "mean_basin_volumes_Å3": {"Ba": 26.4, "Ca": 14.9, "La": 23.9, "Se": 36.4}}, "structure": {"cell": {"a": 7.542, "b": 4.326, "c": 7.605, "beta": 109.03}, "sites": [["Ba", "1a", 0, 0, 0], ["Ca", "1e", 0.5, 0.5, 0], ["La", "1f", 0, 0.5, 0.5], ["La", "1g", 0.5, 0, 0.5], ["Se", "2m", 0.2628, 0, 0.7505], ["Se", "2n", 0.2662, 0.5, 0.2599]], "relaxed_in": "r²SCAN+rVV10", "starting_structure": "a calculated one from the Alexandria database"}, "ground_state": {"method": "r²SCAN+rVV10", "program": "our DFT code", "energy_above_hull_meV_per_atom": 72, "magnetic_order": "none"}, "run_times": {"this_property": ["Our DFT code, r²SCAN+rVV10 single point with Bader charges (8 atoms, 384 k-points): 18 s on 16 vCPUs (AMD EPYC)."]}}